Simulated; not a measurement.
{"formula": "CuMn(PO4)2", "space_group": "P2_1/m", "property": "phonon spectrum", "method": {"name": "harmonic phonons by finite displacements in r²SCAN+U", "program": "The DFT code for the forces and phonopy 4.13 for the interpolation, with our own scripts for the force constants and sums", "known_error": "In our tests on crystals that r²SCAN makes magnetic metals, the highest optical frequency at Γ, without any longitudinal shift, was typically 4% from the measured one and at worst 19% (12 crystals), but it gave a stable ferromagnet (hcp Co) a large imaginary mode in two programs."}, "notes": ["The force constants are from frozen waves at 8 distinct wavevectors, on a superlattice that is at least 9 Å across. The softest waves were calculated again with more k-points.", "The electrons are smeared by 0.15 eV, which weakens any anomaly that comes from the Fermi surface.", "On a superlattice under 10 Å across the displacements may be off by 5% or more, since it has few of the long waves on which they rest.", "The sums over the modes are given whether or not the crystal survives to each temperature, and leave out anharmonicity, thermal expansion, the electrons' part and the spins' part.", "The k-points can move a metal's low modes far: in our tests a denser mesh raised one by half in one metal, and made a large imaginary one real in another.", "An instability that the Fermi surface causes between the calculated wavevectors could be missed, as could a weak one to a uniform strain.", "The Debye temperature is that of a Debye spectrum with the same mean frequency, and can lie far from the usual one, which rests on the sound waves.", "The dispersion's lines are in the reciprocal axes of the conventional cell, and run from Γ up to the wave that doubles the primitive cell. A point with * is interpolated, which is least sure for the lowest branches, and can make a real mode imaginary. On a superlattice under 10 Å across, a low mode with * can be off by half or more, as one was in our test of HfVGe.", "Wavevectors q are in the reciprocal axes of the conventional cell.", "The remaining notes are on the crystal's structure and ground state.", "r²SCAN binds monovalent Cu in oxides too weakly against divalent Cu and the metal, by about 0.1 eV for each Cu atom in our test against measurement. So it makes Cu₂O unstable against CuO and Cu, though the real one is stable.", "r²SCAN+U can choose the wrong magnetic order, or give one to a crystal that really has none."], "caution": "Some of these results are doubtful; see the notes after them.", "values": {"has_imaginary_modes": false, "highest_frequency_cm-1": 1109, "optical_frequencies_at_gamma_cm-1": [58, 74, 89, 90, 126, 127, 131, 137, 148, 161, 163, 166, 176, 197, 197, 220, 221, 229, 241, 263, 264, 270, 281, 292, 302, 322, 332, 343, 357, 362, 368, 399, 406, 422, 428, 463, 472, 489, 503, 511, 511, 525, 527, 535, 539, 579, 581, 589, 592, 618, 639, 668, 668, 889, 898, 957, 961, 971, 984, 984, 990, 994, 1000, 1016, 1021, 1030, 1035, 1082, 1092], "frequencies_at_zone_boundary_cm-1": {"q = (0, 0, 1/2)": [43, 45, 52, 55, 75, 79, 84, 91, 135, 142, 148, 153, 157, 162, 170, 185, 190, 190, 217, 225, 234, 236, 246, 267, 270, 272, 304, 307, 315, 318, 364, 365, 366, 369, 393, 397, 420, 430, 465, 470, 489, 502, 511, 512, 527, 532, 534, 542, 573, 587, 588, 595, 624, 633, 666, 669, 890, 898, 957, 960, 974, 980, 984, 989, 997, 1000, 1019, 1023, 1029, 1033, 1086, 1088], "q = (1/2, 0, 0)": [46, 66, 76, 77, 96, 98, 103, 106, 119, 127, 138, 151, 170, 195, 195, 202, 204, 204, 209, 210, 213, 218, 234, 251, 251, 263, 315, 318, 331, 333, 335, 337, 351, 352, 417, 420, 428, 440, 463, 471, 488, 502, 503, 508, 523, 526, 531, 535, 573, 573, 584, 600, 637, 655, 663, 669, 890, 898, 962, 964, 974, 983, 985, 986, 994, 996, 1016, 1019, 1032, 1033, 1094, 1101], "q = (1/2, 0, 1/2)": [58, 60, 66, 71, 84, 86, 86, 108, 112, 118, 153, 162, 168, 175, 187, 193, 207, 213, 214, 214, 223, 237, 237, 256, 257, 279, 295, 298, 330, 337, 344, 355, 365, 372, 382, 389, 428, 442, 460, 473, 488, 503, 505, 506, 526, 531, 532, 533, 578, 581, 581, 603, 639, 649, 664, 666, 890, 898, 961, 963, 977, 983, 983, 986, 990, 1000, 1018, 1023, 1027, 1031, 1092, 1103], "q = (0, 1/2, 1/2)": [63, 63, 84, 84, 116, 116, 127, 127, 151, 151, 159, 159, 176, 176, 188, 188, 220, 220, 229, 229, 265, 265, 271, 271, 287, 287, 300, 300, 342, 342, 343, 343, 360, 360, 390, 390, 396, 396, 424, 424, 503, 503, 508, 508, 522, 522, 553, 553, 584, 584, 598, 598, 654, 654, 671, 671, 950, 950, 967, 967, 982, 982, 993, 993, 1004, 1004, 1032, 1032, 1035, 1035, 1104, 1104], "q = (0, 1/2, 0)": [65, 65, 84, 84, 101, 101, 123, 123, 166, 166, 170, 170, 175, 175, 187, 187, 208, 208, 218, 218, 258, 258, 287, 287, 289, 289, 314, 314, 324, 324, 352, 352, 356, 356, 375, 375, 410, 410, 424, 424, 504, 504, 506, 506, 523, 523, 548, 548, 584, 584, 599, 599, 655, 655, 671, 671, 951, 951, 966, 966, 983, 983, 991, 991, 1005, 1005, 1031, 1031, 1035, 1035, 1103, 1103], "q = (1/2, 1/2, 1/2)": [85, 85, 103, 103, 126, 126, 135, 135, 162, 162, 166, 166, 172, 172, 176, 176, 209, 209, 219, 219, 266, 266, 268, 268, 295, 295, 306, 306, 344, 344, 350, 350, 355, 355, 375, 375, 387, 387, 431, 431, 505, 505, 508, 508, 517, 517, 544, 544, 586, 586, 605, 605, 659, 659, 674, 674, 948, 948, 972, 972, 981, 981, 992, 992, 1005, 1005, 1032, 1032, 1033, 1033, 1109, 1109], "q = (1/2, 1/2, 0)": [89, 89, 108, 108, 122, 122, 132, 132, 159, 159, 173, 173, 183, 183, 188, 188, 198, 198, 224, 224, 244, 244, 269, 269, 296, 296, 312, 312, 324, 324, 347, 347, 361, 361, 367, 367, 411, 411, 435, 435, 506, 506, 507, 507, 518, 518, 541, 541, 579, 579, 606, 606, 660, 660, 675, 675, 948, 948, 972, 972, 982, 982, 991, 991, 1005, 1005, 1028, 1028, 1039, 1039, 1107, 1107]}, "dispersion_cm-1": {"(ζ, 0, 0)": {"ζ = 0": [0, 0, 0, 58, 74, 89, 90, 126, 127, 131, 137, 148, 161, 163, 166, 176, 197, 197, 220, 221, 229, 241, 263, 264, 269, 281, 292, 302, 322, 332, 343, 357, 362, 368, 399, 406, 422, 428, 463, 472, 489, 503, 511, 511, 525, 527, 535, 539, 579, 581, 589, 592, 618, 639, 668, 668, 889, 898, 957, 961, 971, 984, 984, 990, 994, 1000, 1016, 1021, 1030, 1035, 1082, 1092], "ζ = 1/4*": [29, 46, 52, 72, 89, 90, 96, 115, 123, 130, 137, 151, 159, 179, 182, 186, 199, 205, 212, 216, 226, 237, 247, 248, 263, 268, 311, 315, 318, 334, 338, 349, 351, 363, 410, 413, 426, 435, 462, 472, 489, 503, 507, 510, 525, 525, 534, 537, 574, 581, 584, 598, 625, 645, 666, 672, 890, 898, 959, 962, 972, 983, 986, 988, 992, 998, 1015, 1021, 1030, 1035, 1088, 1097], "ζ = 1/2": [46, 66, 76, 77, 96, 98, 103, 106, 119, 127, 138, 151, 170, 195, 195, 202, 204, 204, 209, 210, 213, 218, 234, 251, 251, 263, 315, 318, 331, 333, 335, 337, 351, 352, 417, 420, 428, 440, 463, 471, 488, 502, 503, 508, 523, 526, 531, 535, 573, 573, 584, 600, 637, 655, 663, 669, 890, 898, 962, 964, 974, 983, 985, 986, 994, 996, 1016, 1019, 1032, 1033, 1094, 1101]}, "(0, ζ, 0)": {"ζ = 0": [0, 0, 0, 58, 74, 89, 90, 126, 127, 131, 137, 148, 161, 163, 166, 176, 197, 197, 220, 221, 229, 241, 263, 264, 269, 281, 292, 302, 322, 332, 343, 357, 362, 368, 399, 406, 422, 428, 463, 472, 489, 503, 511, 511, 525, 527, 535, 539, 579, 581, 589, 592, 618, 639, 668, 668, 889, 898, 957, 961, 971, 984, 984, 990, 994, 1000, 1016, 1021, 1030, 1035, 1082, 1092], "ζ = 1/4*": [32, 49, 62, 85, 100, 110, 119, 127, 141, 143, 147, 160, 166, 172, 183, 196, 200, 210, 211, 220, 232, 234, 265, 270, 279, 282, 297, 316, 320, 338, 345, 348, 365, 365, 395, 406, 415, 425, 433, 439, 490, 501, 509, 515, 525, 528, 538, 547, 583, 583, 594, 596, 636, 647, 669, 672, 919, 920, 962, 963, 976, 982, 988, 990, 1002, 1006, 1024, 1027, 1031, 1035, 1090, 1099], "ζ = 1/2": [65, 65, 84, 84, 101, 101, 123, 123, 166, 166, 170, 170, 175, 175, 187, 187, 208, 208, 218, 218, 258, 258, 287, 287, 289, 289, 314, 314, 324, 324, 352, 352, 356, 356, 375, 375, 410, 410, 424, 424, 504, 504, 506, 506, 523, 523, 548, 548, 584, 584, 599, 599, 655, 655, 671, 671, 951, 951, 966, 966, 983, 983, 991, 991, 1005, 1005, 1031, 1031, 1035, 1035, 1103, 1103]}, "(0, 0, ζ)": {"ζ = 0": [0, 0, 0, 58, 74, 89, 90, 126, 127, 131, 137, 148, 161, 163, 166, 176, 197, 197, 220, 221, 229, 241, 263, 264, 269, 281, 292, 302, 322, 332, 343, 357, 362, 368, 399, 406, 422, 428, 463, 472, 489, 503, 511, 511, 525, 527, 535, 539, 579, 581, 589, 592, 618, 639, 668, 668, 889, 898, 957, 961, 971, 984, 984, 990, 994, 1000, 1016, 1021, 1030, 1035, 1082, 1092], "ζ = 1/4*": [24, 27, 44, 57, 73, 78, 91, 108, 132, 139, 141, 155, 158, 163, 169, 172, 196, 205, 206, 228, 229, 239, 254, 265, 270, 279, 289, 306, 325, 327, 341, 363, 368, 374, 389, 405, 421, 429, 464, 471, 489, 502, 511, 512, 526, 530, 535, 540, 576, 584, 588, 594, 620, 637, 667, 669, 889, 898, 957, 960, 972, 982, 984, 989, 996, 1000, 1017, 1022, 1030, 1034, 1083, 1091], "ζ = 1/2": [43, 45, 52, 55, 75, 79, 84, 91, 135, 142, 148, 153, 157, 162, 170, 185, 190, 190, 217, 225, 234, 236, 246, 267, 270, 272, 304, 307, 315, 318, 364, 365, 366, 369, 393, 397, 420, 430, 465, 470, 489, 502, 511, 512, 527, 532, 534, 542, 573, 587, 588, 595, 624, 633, 666, 669, 890, 898, 957, 960, 974, 980, 984, 989, 997, 1000, 1019, 1023, 1029, 1033, 1086, 1088]}}, "density_of_states": {"bin_width_cm-1": 100, "percent_of_modes": [6, 16, 14, 12, 8, 14, 7, 0, 1, 11, 9, 1]}, "mean_frequency_cm-1": 484, "mean_frequency_by_element_cm-1": {"Cu": 256, "Mn": 252, "P": 608, "O": 510}, "debye_temperature_of_the_mean_frequency_K": 928, "widest_gap_cm-1": 214, "branch_groups": [{"branches": 40, "range_cm-1": [0, 473], "kinetic_energy_percent": {"O": 62, "Cu": 13, "Mn": 13, "P": 11}}, {"branches": 8, "range_cm-1": [488, 553], "kinetic_energy_percent": {"O": 79, "P": 17}}, {"branches": 4, "range_cm-1": [572, 609], "kinetic_energy_percent": {"O": 66, "P": 25}}, {"branches": 4, "range_cm-1": [618, 675], "kinetic_energy_percent": {"O": 67, "P": 21}}, {"branches": 2, "range_cm-1": [889, 951], "kinetic_energy_percent": {"O": 66, "P": 34}}, {"branches": 8, "range_cm-1": [957, 1008], "kinetic_energy_percent": {"O": 79, "P": 21}}, {"branches": 4, "range_cm-1": [1015, 1040], "kinetic_energy_percent": {"O": 66, "P": 33}}, {"branches": 2, "range_cm-1": [1082, 1109], "kinetic_energy_percent": {"O": 63, "P": 37}}], "zero_point_energy_meV_per_atom": 89.9, "vibrational_free_energy_meV_per_atom": {"50 K": 90, "100 K": 88, "200 K": 81, "298 K": 67, "600 K": -6, "1000 K": -155}, "vibrational_entropy_J_per_K_mol_atoms": {"50 K": 1.1, "100 K": 4.0, "200 K": 10.5, "298 K": 16.2, "600 K": 29.7, "1000 K": 41.3}, "isochoric_heat_capacity_J_per_K_mol_atoms": {"50 K": 2.4, "100 K": 6.4, "200 K": 12.5, "298 K": 16.3, "600 K": 21.6, "1000 K": 23.6}, "isochoric_specific_heat_at_298_K_J_per_g_K": 0.634, "mean_on_site_force_constant_N_per_m": {"Cu": 355, "Mn": 292, "P": 891, "O": 339}, "rms_displacement_along_one_axis_at_298_K_Å": {"Cu": 0.085, "Mn": 0.093, "P": 0.078, "O": 0.103}, "rms_displacement_along_one_axis_at_0_K_Å": {"Cu": 0.041, "Mn": 0.044, "P": 0.041, "O": 0.059}, "rms_displacement_by_axis_at_298_K_Å": {"Cu": {"a": 0.102, "b": 0.068, "c": 0.083}, "Mn": {"a": 0.116, "b": 0.074, "c": 0.083}, "P": {"a": 0.091, "b": 0.068, "c": 0.073}, "O": {"a": 0.106, "b": 0.101, "c": 0.102}}}, "structure": {"cell": {"a": 4.964, "b": 5.946, "c": 9.892, "beta": 93.66}, "sites": [["Cu", "2e", 0.1397, 0.25, 0.1922], ["Mn", "2e", 0.4255, 0.25, 0.7024], ["P", "2e", 0.5922, 0.25, 0.3975], ["P", "2e", 0.9457, 0.25, 0.8899], ["O", "2e", 0.2443, 0.25, 0.866], ["O", "2e", 0.2831, 0.25, 0.3657], ["O", "2e", 0.635, 0.25, 0.5521], ["O", "2e", 0.9068, 0.25, 0.0423], ["O", "4f", 0.219, 0.5547, 0.1802], ["O", "4f", 0.2757, 0.544, 0.6643]], "relaxed_in": "r²SCAN+U (U = 1.7 eV on Mn)", "starting_structure": "a calculated one from the Materials Project"}, "ground_state": {"method": "r²SCAN+U", "program": "dft", "energy_above_hull_meV_per_atom": 52, "magnetic_order": "ferromagnetic", "kind_of_order_is_decided_in_this_method": false}, "notes_on_the_results": {"notes": ["The zone's boundary is listed only where a wave doubles the cell. The softest mode there has 42% of its kinetic energy on O, 25% on Cu, 18% on P and 15% on Mn, and moves the atoms mostly along a.", "It's calculated as a metal, without LO–TO splitting, so if the real crystal has a gap, the top of each band of modes may be too low.", "The forces are those of its calculated ferromagnetic order at 0 K.", "The remaining notes are on the crystal's structure and ground state.", "The magnetic order is undecided, since the lowest states are too close to rank with confidence.", "The gap depends on the order: in r²SCAN+U and on the same k-points, another state, with opposed spins and no net moment, has a gap of 0.26 eV.", "The crystal comes out as a metal with its U, which suits insulators: a U favours moments, and an order of charges or orbitals that would open a gap can be missed."]}, "run_times": {"this_property": ["r²SCAN+U single point, 228 runs (spin-polarised): from 25 s (24 atoms, 128 k-points) to 11 min (48 atoms, 160 k-points) on 16 vCPUs, summing to 11 h.", "phonopy, phonon spectrum and thermal properties from given force constants (24 atoms): 2 s on 4 vCPUs (AMD EPYC).", "phonopy, phonon density of states from given force constants (24 atoms): 2 s on 4 vCPUs (AMD EPYC).", "phonopy, phonon dispersion from given force constants (24 atoms): 1 s on 4 vCPUs (AMD EPYC).", "Together these used 184 vCPU-hours."]}}